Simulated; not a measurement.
{"material": "amorphous Tb₀.₈Si₀.₂O₁.₆ on SiGe", "family": "amorphous insulators on silicon, germanium and other cubic channels", "design": {"channel": "SiGe", "host": "Tb", "guest": "Si", "share": 0.2, "nitrogen": 0}, "what": "one cell of amorphous Tb₀.₈Si₀.₂O₁.₆", "formula": "Tb32O64Si8", "method": "Quenched from the melt with the learned potential PET-MAD, which also gave the vibrations, and relaxed with its cell in r²SCAN (our DFT code). The gap with vibrations is from one snapshot, so its difference from the gap at rest is noisy. A gap is at Γ. It passes over one filled level for every 20 anions, and up to as many empty ones that are spread over fewer than ten atoms. The optical permittivity is from r²SCAN in VASP.", "check_against_measurements": {"summary": "This method failed its check, against internal photoemission from one group on 12 channels and photoemission from seven groups on silicon. Between channels, a change in the insulator's conduction edge over the channel's valence edge was 0.68 eV off (root mean square), where 0.5 was allowed and predicting no change gives 0.70. A change of insulator was 0.69 eV off for electrons, against 0.64, and 0.87 for holes, against 0.92. Without silica, both were about twice as far off as predicting no change. Against internal photoemission, the conduction edges of insulators other than silica lay 0.5 eV too low on silicon, on average, and 0.5 eV too high on germanium. Barriers for holes were 0.7 eV too high on average, and Al₂O₃'s and HfO₂'s on silicon 0.9 to 2.3 eV too high. Nine of the alloy channels weren't compared, SiGe among them. The channel's gap, which the barrier for electrons subtracts, is unchecked, as are the density, the permittivity and the bonds.", "properties": {}}, "known_limit": "Where our DFT code holds a lanthanide's 4f shell in the core, it uses pslibrary's PAW files with an added f projector. That projector was set by agreement with VASP, so a repeat in VASP isn't wholly independent.", "caveats": ["The learned potential treated Tb as Y. DFT has Tb with its 4f shell in the core, so the edges leave out any 4f levels.", "By our own rule, a cell is partly crystallised if its cations' strongest Bragg peak is over half a perfect crystal's. Glassy ones have 0.15 to 0.4 of it, and some lie between.", "The hybrid's gaps of these glasses can miss those of real films by about 2 eV either way. Silica's is 9.9 eV against a measured 8.9 (Afanas'ev and Stesmans, 2000)."], "quench_ps": 14.1, "partly_crystallised": false, "density_g_cm3": 6.915, "optical_permittivity_zz": 3.542, "gap_ev": {"r2scan": 4.215, "hse06": 5.223, "dielectric_dependent_pbe0": 6.254, "dielectric_dependent_pbe0_with_vibrations": 6.028}, "cations": {"Si": {"anions_around": 4.0, "median_bond_angstrom": 1.623}, "Tb": {"anions_around": 6.5, "median_bond_angstrom": 2.329}}, "largest_force_left_ev_angstrom": 0.012, "structure_from_learned_potential": {"lattice_angstrom": [[11.565, 0.0, 0.0], [0.0, 11.565, 0.0], [0.0, 0.0, 11.565]], "sites_fractional": [["O", 0.3849, 0.4064, 0.2627], ["O", 0.5274, 0.5568, 0.8004], ["Tb", 0.8557, 0.6479, 0.0338], ["O", 0.9128, 0.8161, 0.107], ["Si", 0.6631, 0.1884, 0.3591], ["Tb", 0.5565, 0.4963, 0.16], ["O", 0.1862, 0.602, 0.7651], ["O", 0.0246, 0.9944, 0.1826], ["Tb", 0.5872, 0.9358, 0.2019], ["O", 0.3329, 0.4144, 0.6926], ["O", 0.1144, 0.2951, 0.6382], ["Tb", 0.5211, 0.8627, 0.6621], ["Tb", 0.9237, 0.1676, 0.1669], ["O", 0.6867, 0.5635, 0.0471], ["O", 0.3091, 0.1802, 0.1483], ["Tb", 0.2379, 0.3719, 0.5287], ["Tb", 0.8696, 0.4674, 0.2992], ["O", 0.756, 0.3076, 0.5548], ["Tb", 0.0783, 0.6965, 0.2593], ["O", 0.2171, 0.4363, 0.9817], ["Tb", 0.6444, 0.2087, 0.1041], ["Tb", 0.3929, 0.1452, 0.6714], ["Si", 0.9044, 0.9181, 0.2033], ["Si", 0.0983, 0.1201, 0.9533], ["O", 0.3812, 0.9966, 0.813], ["Tb", 0.7768, 0.8997, 0.4746], ["O", 0.0078, 0.3386, 0.2241], ["O", 0.5777, 0.4612, 0.5746], ["Tb", 0.6205, 0.6596, 0.4135], ["O", 0.0357, 0.865, 0.7847], ["O", 0.8003, 0.6498, 0.84], ["Tb", 0.0648, 0.8644, 0.9694], ["O", 0.25, 0.8072, 0.8663], ["Si", 0.0521, 0.2899, 0.3503], ["O", 0.1913, 0.3073, 0.3448], ["O", 0.558, 0.0626, 0.0441], ["Tb", 0.9372, 0.3477, 0.6204], ["Si", 0.3479, 0.5297, 0.3246], ["O", 0.7942, 0.7076, 0.5102], ["O", 0.0166, 0.7091, 0.5993], ["O", 0.9487, 0.5725, 0.1727], ["Si", 0.9188, 0.6433, 0.5245], ["Tb", 0.3757, 0.2011, 0.3337], ["O", 0.2434, 0.0605, 0.3588], ["Tb", 0.6991, 0.5658, 0.7021], ["O", 0.4011, 0.9042, 0.2683], ["O", 0.3779, 0.9055, 0.027], ["Tb", 0.1902, 0.3578, 0.8082], ["O", 0.6899, 0.524, 0.3006], ["O", 0.7125, 0.3928, 0.7989], ["O", 0.9927, 0.4228, 0.8043], ["O", 0.2371, 0.5824, 0.2546], ["Tb", 0.1759, 0.7898, 0.6796], ["Tb", 0.0245, 0.0409, 0.7179], ["O", 0.5669, 0.7756, 0.1147], ["O", 0.4782, 0.8021, 0.8403], ["O", 0.7544, 0.2546, 0.273], ["O", 0.8824, 0.5344, 0.6123], ["O", 0.5693, 0.2379, 0.6587], ["Tb", 0.0598, 0.9916, 0.4258], ["O", 0.6377, 0.837, 0.3645], ["O", 0.0742, 0.224, 0.0437], ["O", 0.9941, 0.377, 0.4417], ["Tb", 0.9854, 0.6146, 0.7758], ["Tb", 0.3882, 0.1093, 0.9834], ["O", 0.3312, 0.5287, 0.4637], ["O", 0.716, 0.0899, 0.4404], ["O", 0.1882, 0.778, 0.1104], ["O", 0.1911, 0.0263, 0.0028], ["O", 0.1624, 0.963, 0.5868], ["Tb", 0.3236, 0.9088, 0.4518], ["O", 0.5769, 0.2798, 0.4285], ["Tb", 0.5247, 0.3718, 0.8417], ["Si", 0.6164, 0.3292, 0.5571], ["O", 0.0029, 0.1608, 0.3555], ["Tb", 0.2031, 0.3428, 0.1403], ["O", 0.3495, 0.2327, 0.5146], ["Tb", 0.2243, 0.6224, 0.9524], ["O", 0.3885, 0.2383, 0.8463], ["O", 0.0333, 0.6687, 0.9499], ["O", 0.983, 0.0456, 0.9269], ["Tb", 0.5713, 0.6785, 0.9506], ["O", 0.8853, 0.1915, 0.7349], ["O", 0.8125, 0.238, 0.0367], ["Tb", 0.3808, 0.7443, 0.1633], ["O", 0.9154, 0.017, 0.5617], ["O", 0.4584, 0.6177, 0.2981], ["O", 0.4153, 0.608, 0.0346], ["O", 0.6879, 0.9428, 0.6418], ["Tb", 0.7458, 0.119, 0.6291], ["O", 0.444, 0.0009, 0.5621], ["O", 0.3468, 0.7689, 0.5951], ["Si", 0.3695, 0.8779, 0.8896], ["O", 0.165, 0.8424, 0.3489], ["O", 0.5631, 0.1334, 0.2728], ["Tb", 0.4096, 0.5832, 0.6428], ["O", 0.1453, 0.1675, 0.8302], ["O", 0.5445, 0.3468, 0.0345], ["O", 0.795, 0.0051, 0.188], ["Tb", 0.8576, 0.3116, 0.8776], ["O", 0.9658, 0.6062, 0.3993], ["O", 0.5724, 0.6876, 0.5991], ["Tb", 0.2293, 0.9741, 0.1893], ["O", 0.9178, 0.8706, 0.3355]]}, "structure_after_r2scan": {"lattice_angstrom": [[11.098, 0.04, 0.342], [0.04, 11.804, 0.02], [0.342, 0.02, 11.623]], "sites_fractional": [["O", 0.3955, 0.4088, 0.2533], ["O", 0.512, 0.5559, 0.7779], ["Tb", 0.8307, 0.6521, 0.0986], ["O", 0.9295, 0.8083, 0.1519], ["Si", 0.6681, 0.1722, 0.3509], ["Tb", 0.5644, 0.4877, 0.1365], ["O", 0.1785, 0.6285, 0.7649], ["O", 0.0444, 0.9917, 0.1867], ["Tb", 0.6115, 0.9218, 0.1805], ["O", 0.3142, 0.4218, 0.7034], ["O", 0.0992, 0.2947, 0.6633], ["Tb", 0.5042, 0.8665, 0.6685], ["Tb", 0.9343, 0.1682, 0.1532], ["O", 0.7165, 0.5307, 0.0091], ["O", 0.3303, 0.1728, 0.1484], ["Tb", 0.2198, 0.3733, 0.5384], ["Tb", 0.8893, 0.465, 0.3149], ["O", 0.7655, 0.3021, 0.5264], ["Tb", 0.082, 0.706, 0.2697], ["O", 0.2228, 0.4455, 0.9857], ["Tb", 0.646, 0.2017, 0.0986], ["Tb", 0.3111, 0.1142, 0.6718], ["Si", 0.92, 0.9243, 0.2265], ["Si", 0.1119, 0.1142, 0.9539], ["O", 0.386, 0.9812, 0.8151], ["Tb", 0.7693, 0.8987, 0.4875], ["O", 0.0197, 0.3313, 0.2294], ["O", 0.6024, 0.4717, 0.5198], ["Tb", 0.6237, 0.6575, 0.3991], ["O", 0.0025, 0.8706, 0.809], ["O", 0.7625, 0.6687, 0.8069], ["Tb", 0.0535, 0.8669, 0.9883], ["O", 0.2296, 0.8169, 0.8799], ["Si", 0.0604, 0.2802, 0.3547], ["O", 0.2051, 0.3012, 0.3444], ["O", 0.5793, 0.0523, 0.0306], ["Tb", 0.9125, 0.3493, 0.6474], ["Si", 0.355, 0.5268, 0.3241], ["O", 0.7907, 0.6987, 0.5078], ["O", 0.005, 0.7298, 0.6039], ["O", 0.9726, 0.5684, 0.1875], ["Si", 0.9244, 0.6469, 0.5308], ["Tb", 0.3839, 0.2006, 0.3465], ["O", 0.2675, 0.0516, 0.3654], ["Tb", 0.6844, 0.5764, 0.6656], ["O", 0.4211, 0.8839, 0.2514], ["O", 0.3914, 0.8913, 0.0298], ["Tb", 0.1714, 0.3443, 0.8292], ["O", 0.7225, 0.5495, 0.2562], ["O", 0.708, 0.4069, 0.7559], ["O", 0.9712, 0.4399, 0.8256], ["O", 0.2468, 0.5881, 0.2576], ["Tb", 0.1572, 0.8115, 0.6927], ["Tb", 0.9834, 0.0469, 0.7412], ["O", 0.6491, 0.7606, 0.0875], ["O", 0.4595, 0.7785, 0.8392], ["O", 0.7633, 0.2388, 0.263], ["O", 0.8915, 0.54, 0.6172], ["O", 0.5609, 0.2663, 0.6403], ["Tb", 0.0697, 0.9986, 0.4457], ["O", 0.6434, 0.8352, 0.357], ["O", 0.1087, 0.2313, 0.0266], ["O", 0.0076, 0.364, 0.4552], ["Tb", 0.9577, 0.6319, 0.7867], ["Tb", 0.4034, 0.105, 0.9722], ["O", 0.331, 0.5222, 0.4628], ["O", 0.7127, 0.0813, 0.4408], ["O", 0.1909, 0.7628, 0.107], ["O", 0.209, 0.025, 0.0016], ["O", 0.156, 0.9945, 0.6195], ["Tb", 0.3534, 0.8943, 0.4355], ["O", 0.5763, 0.2712, 0.4131], ["Tb", 0.4999, 0.3689, 0.8001], ["Si", 0.623, 0.3367, 0.5301], ["O", 0.0146, 0.1528, 0.3545], ["Tb", 0.2236, 0.3404, 0.1401], ["O", 0.3298, 0.23, 0.5272], ["Tb", 0.1947, 0.624, 0.955], ["O", 0.3655, 0.2293, 0.8391], ["O", 0.001, 0.675, 0.9638], ["O", 0.9822, 0.0529, 0.9664], ["Tb", 0.5977, 0.6744, 0.9229], ["O", 0.8516, 0.1924, 0.7439], ["O", 0.8217, 0.2461, 0.0308], ["Tb", 0.3782, 0.7281, 0.1583], ["O", 0.9064, 0.0184, 0.5717], ["O", 0.4703, 0.6117, 0.2903], ["O", 0.45, 0.5987, 0.0412], ["O", 0.6754, 0.9476, 0.6525], ["Tb", 0.7212, 0.1273, 0.6299], ["O", 0.4306, 0.0017, 0.5653], ["O", 0.3279, 0.7804, 0.5941], ["Si", 0.3623, 0.8685, 0.8971], ["O", 0.1805, 0.8469, 0.3554], ["O", 0.5685, 0.1153, 0.2689], ["Tb", 0.3739, 0.5991, 0.6504], ["O", 0.1425, 0.1416, 0.8192], ["O", 0.564, 0.3374, 0.0022], ["O", 0.8079, 0.0042, 0.195], ["Tb", 0.7981, 0.3852, 0.9122], ["O", 0.9859, 0.6027, 0.4112], ["O", 0.5506, 0.6968, 0.5807], ["Tb", 0.2508, 0.9788, 0.1907], ["O", 0.93, 0.8857, 0.3594]]}, "run_times": ["r²SCAN and HSE06 on the channel's crystal in our DFT code (8 atoms): 40 s on 16 vCPUs (AMD EPYC).", "melt, quench and vibrations of the glass with PET-MAD, 6 runs (104 atoms): 1,886 to 2,023 s each on 4 vCPUs (AMD EPYC).", "r²SCAN relaxation of the glass in our DFT code, 6 runs (104 atoms): 145 to 637 s each on 16 vCPUs (AMD EPYC, Intel Xeon).", "levels of the glass in our DFT code, once with HSE06 and twice with dielectric-dependent PBE0, 6 runs (104 atoms): 287 to 531 s each on 16 vCPUs (Intel Xeon).", "melt and quench of the insulator on the channel with PET-MAD, 10 runs (221 atoms): 1,000 to 1,328 s each on 16 vCPUs (AMD EPYC).", "r²SCAN relaxation of the stack in our DFT code, 10 runs (221 atoms): 140 to 437 s each on 16 vCPUs (AMD EPYC, Intel Xeon)."]}